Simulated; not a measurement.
{"material": "Si₀.₇₅Ge₀.₂₁₈₇₅Sn₀.₀₃₁₂₅/Si on Si(001)", "family": "junctions of silicon, germanium and tin", "design": {"substrate": "Si", "face": "001", "first": "Si0.75Ge0.21875Sn0.03125", "second": "Si"}, "junction": "Si₀.₇₅Ge₀.₂₁₈₇₅Sn₀.₀₃₁₂₅/Si on Si(001)", "substrate": "Si", "face": "001", "method": "VASP. Each layer is strained to the substrate's lattice and relaxed in r²SCAN+rVV10. Its band edges are HSE06's, plus the shift that spin–orbit coupling gives the valence edge in r²SCAN. A superlattice of the two, relaxed in r²SCAN, lines them up. An alloy's conduction edge is the centre of its lowest unfolded valley. Its valence edge comes from the centre of its cell's three top levels, split again by the standard three-band formula, with its parents' calculated splitting under this strain and the cell's own strength of spin–orbit coupling.", "check_against_measurements": {"summary": "Against 19 measured junctions on (001), the barrier for holes missed by 0.10 eV on average, which passed narrowly. Most were measured by only one laboratory each, 17 have pure silicon as one side, and only three differ in tin, by up to 10%. The four barriers for electrons all join silicon to alloys with at most 35% germanium, so those in germanium-rich or tin alloys are unchecked, as are junctions of germanium with its tin alloys, the (110) face and the gaps.", "properties": {"barrier for holes": {"bar": "met", "least_change_taken_as_resolved": "0.2 eV"}, "barrier for electrons": {"bar": "missed, with only four measured junctions against the six needed, though those were 0.05 eV off on average", "least_change_taken_as_resolved": "0.2 eV"}}}, "limits": "The atoms are at rest and the interfaces abrupt. Each layer is taken as coherent and uniform, whether or not it could be grown so. This method's gaps are mostly too small, by up to about 0.3 eV in cubic III–V compounds, 0.5 in cubic II–VI ones and 0.9 in ZnO, so it can close a narrow gap that is really open. Against the centre of the top levels in cells of 256 atoms, in r²SCAN without spin–orbit coupling, an alloy's valence edge was mostly within 0.04 eV, but up to 0.12 too low in alloys of very unlike anions, whose highest, partly localised level lay up to 0.18 above it. The small cell also mixes the valleys, so the conduction edge can lie 0.3 eV above the cell's lowest level, and is then uncertain by about 0.1.", "definition": "A barrier is the step in energy that a carrier meets in passing from the first layer into the second, as the mean of the superlattice's two interfaces. For electrons it is the second layer's conduction edge less the first's, and for holes the first layer's valence edge less the second's.", "barriers_eV": {"HSE06": {"electrons": -0.059, "holes": 0.325}, "HSE06 with spin–orbit coupling": {"electrons": -0.059, "holes": 0.36}}, "alignment_as_calculated": "of type II, with electrons in the second layer and holes in the first, whose edges lie 0.76 eV apart, though its smaller barrier is near enough to zero for the method's error to change the type", "first_layer": {"material": "Si0.75Ge0.21875Sn0.03125", "cell": "one special quasirandom structure of 32 atoms", "unstrained_a_by_Vegards_law_A": 5.514, "mean_strain_in_plane_percent": -1.49, "strain_along_growth_axis_percent": 0.92, "mean_tensile_stress_in_plane_GPa": -2.5, "mean_bond_lengths_A": {"Ge–Ge": 2.41, "Ge–Sn": 2.545, "Si–Ge": 2.383, "Si–Si": 2.347, "Si–Sn": 2.507}, "band_gap_eV": {"HSE06": 0.872, "HSE06 with spin–orbit coupling": 0.821}, "HSE06_valleys_above_conduction_edge_eV": {"Δ": [0.0, 0.0, 0.18], "X": [0.14, 0.1, 0.24], "L": [0.88, 0.86, 0.86, 0.86], "Γ": [2.06]}, "splitting_of_top_two_valence_bands_from_its_parents_under_this_strain_eV": 0.074, "small_cells_own_highest_level_above_the_valence_edge_eV": 0.014, "structure_before_relaxing": {"cell_A": [[7.682, 0.0, 0.0], [0.0, 7.682, 0.0], [0.0, 0.0, 11.184]], "symbols": ["Si", "Si", "Si", "Si", "Si", "Si", "Ge", "Ge", "Si", "Si", "Si", "Ge", "Si", "Si", "Ge", "Si", "Ge", "Si", "Si", "Si", "Sn", "Ge", "Ge", "Si", "Si", "Si", "Si", "Si", "Si", "Si", "Si", "Si"], "positions_A": [[0.0, 0.0, 0.699], [1.92, 0.0, 2.097], [1.92, 1.92, 3.495], [0.0, 1.92, 4.893], [0.0, 0.0, 6.291], [1.92, 0.0, 7.689], [1.92, 1.92, 9.087], [0.0, 1.92, 10.485], [0.0, 3.841, 0.699], [1.92, 3.841, 2.097], [1.92, 5.762, 3.495], [0.0, 5.762, 4.893], [0.0, 3.841, 6.291], [1.92, 3.841, 7.689], [1.92, 5.762, 9.087], [0.0, 5.762, 10.485], [3.841, 0.0, 0.699], [5.762, 0.0, 2.097], [5.762, 1.92, 3.495], [3.841, 1.92, 4.893], [3.841, 0.0, 6.291], [5.762, 0.0, 7.689], [5.762, 1.92, 9.087], [3.841, 1.92, 10.485], [3.841, 3.841, 0.699], [5.762, 3.841, 2.097], [5.762, 5.762, 3.495], [3.841, 5.762, 4.893], [3.841, 3.841, 6.291], [5.762, 3.841, 7.689], [5.762, 5.762, 9.087], [3.841, 5.762, 10.485]]}, "structure_after_relaxing": {"cell_A": [[7.682, 0.0, 0.0], [0.0, 7.682, 0.0], [0.0, 0.0, 11.129]], "symbols": ["Si", "Si", "Si", "Si", "Si", "Si", "Ge", "Ge", "Si", "Si", "Si", "Ge", "Si", "Si", "Ge", "Si", "Ge", "Si", "Si", "Si", "Sn", "Ge", "Ge", "Si", "Si", "Si", "Si", "Si", "Si", "Si", "Si", "Si"], "positions_A": [[-0.004, -0.03, 0.735], [1.904, -0.004, 2.111], [1.898, 1.945, 3.452], [0.0, 1.93, 4.87], [0.02, 0.022, 6.257], [1.818, -0.0, 7.713], [1.926, 1.947, 9.048], [0.003, 1.94, 10.51], [0.001, 3.869, 0.735], [1.907, 3.844, 2.066], [1.924, 5.736, 3.435], [0.005, 5.757, 4.864], [-0.004, 3.823, 6.264], [1.922, 3.843, 7.601], [1.896, 5.735, 9.065], [-0.022, 5.738, 10.486], [3.844, -0.001, 0.704], [5.777, -0.0, 2.116], [5.787, 1.943, 3.455], [3.844, 2.039, 4.757], [3.825, -0.007, 6.215], [5.866, -0.028, 7.736], [5.752, 1.971, 9.071], [3.835, 1.949, 10.46], [3.84, 3.842, 0.71], [5.776, 3.841, 2.068], [5.761, 5.739, 3.439], [3.841, 5.642, 4.75], [3.845, 3.848, 6.231], [5.76, 3.866, 7.623], [5.78, 5.711, 9.087], [3.858, 5.732, 10.439]]}}, "second_layer": {"material": "Si", "cell": "four atoms", "unstrained_a_by_Vegards_law_A": 5.432, "mean_strain_in_plane_percent": 0.0, "strain_along_growth_axis_percent": 0.0, "mean_tensile_stress_in_plane_GPa": 0.0, "mean_bond_lengths_A": {"Si–Si": 2.352}, "band_gap_eV": {"HSE06": 1.138, "HSE06 with spin–orbit coupling": 1.123}, "HSE06_valleys_above_conduction_edge_eV": {"Δ": [-0.0, -0.0, 0.0], "X": [0.15, 0.15, 0.15], "L": [1.1, 1.1, 1.1, 1.1], "Γ": [2.18]}, "r2SCAN_splitting_of_top_two_valence_bands_eV": 0.0, "structure_before_relaxing": {"cell_A": [[3.841, 0.0, 0.0], [0.0, 3.841, 0.0], [0.0, 0.0, 5.432]], "symbols": ["Si", "Si", "Si", "Si"], "positions_A": [[0.0, 0.0, 0.679], [1.92, 0.0, 2.037], [1.92, 1.92, 3.395], [0.0, 1.92, 4.753]]}, "structure_after_relaxing": {"cell_A": [[3.841, 0.0, 0.0], [0.0, 3.841, 0.0], [0.0, 0.0, 5.432]], "symbols": ["Si", "Si", "Si", "Si"], "positions_A": [[0.0, 0.0, 0.679], [1.92, 0.0, 2.037], [1.92, 1.92, 3.395], [0.0, 1.92, 4.753]]}}, "superlattice_before_relaxing": {"cell_A": [[7.682, 0.0, 0.0], [0.0, 7.682, 0.0], [0.0, 0.0, 32.99]], "symbols": ["Si", "Si", "Si", "Si", "Si", "Si", "Ge", "Ge", "Si", "Si", "Si", "Ge", "Si", "Si", "Ge", "Si", "Ge", "Si", "Si", "Si", "Sn", "Ge", "Ge", "Si", "Si", "Si", "Si", "Si", "Si", "Si", "Si", "Si", "Si", "Si", "Si", "Si", "Si", "Si", "Si", "Ge", "Ge", "Si", "Si", "Si", "Si", "Si", "Si", "Si", "Si", "Si", "Si", "Si", "Si", "Si", "Si", "Si", "Si", "Si", "Si", "Si", "Si", "Si", "Si", "Si", "Si", "Si", "Si", "Si", "Si", "Si", "Si", "Si", "Si", "Si", "Si", "Si", "Si", "Si", "Si", "Si", "Si", "Si", "Si", "Si", "Si", "Si", "Si", "Si", "Si", "Si", "Si", "Si", "Si", "Si", "Si", "Si"], "positions_A": [[7.678, 7.652, 0.735], [1.904, 7.678, 2.111], [1.898, 1.945, 3.452], [0.0, 1.93, 4.87], [0.02, 0.022, 6.257], [1.818, 7.682, 7.713], [1.926, 1.947, 9.048], [0.003, 1.94, 10.51], [0.001, 3.869, 0.735], [1.907, 3.844, 2.066], [1.924, 5.736, 3.435], [0.005, 5.757, 4.864], [7.678, 3.823, 6.264], [1.922, 3.843, 7.601], [1.896, 5.735, 9.065], [7.66, 5.738, 10.486], [3.844, 7.681, 0.704], [5.777, 7.682, 2.116], [5.787, 1.943, 3.455], [3.844, 2.039, 4.757], [3.825, 7.675, 6.215], [5.866, 7.654, 7.736], [5.752, 1.971, 9.071], [3.835, 1.949, 10.46], [3.84, 3.842, 0.71], [5.776, 3.841, 2.068], [5.761, 5.739, 3.439], [3.841, 5.642, 4.75], [3.845, 3.848, 6.231], [5.76, 3.866, 7.623], [5.78, 5.711, 9.087], [3.858, 5.732, 10.439], [7.678, 7.652, 11.864], [1.904, 7.678, 13.24], [1.898, 1.945, 14.581], [0.0, 1.93, 15.999], [0.001, 3.869, 11.864], [1.907, 3.844, 13.195], [1.924, 5.736, 14.565], [0.005, 5.757, 15.994], [3.844, 7.681, 11.834], [5.777, 7.682, 13.245], [5.787, 1.943, 14.585], [3.844, 2.039, 15.886], [3.84, 3.842, 11.84], [5.776, 3.841, 13.198], [5.761, 5.739, 14.568], [3.841, 5.642, 15.879], [0.0, 0.0, 17.373], [1.92, 0.0, 18.731], [1.92, 1.92, 20.089], [0.0, 1.92, 21.447], [0.0, 0.0, 22.805], [1.92, 0.0, 24.163], [1.92, 1.92, 25.521], [0.0, 1.92, 26.879], [0.0, 0.0, 28.237], [1.92, 0.0, 29.595], [1.92, 1.92, 30.953], [0.0, 1.92, 32.311], [0.0, 3.841, 17.373], [1.92, 3.841, 18.731], [1.92, 5.762, 20.089], [0.0, 5.762, 21.447], [0.0, 3.841, 22.805], [1.92, 3.841, 24.163], [1.92, 5.762, 25.521], [0.0, 5.762, 26.879], [0.0, 3.841, 28.237], [1.92, 3.841, 29.595], [1.92, 5.762, 30.953], [0.0, 5.762, 32.311], [3.841, 0.0, 17.373], [5.762, 0.0, 18.731], [5.762, 1.92, 20.089], [3.841, 1.92, 21.447], [3.841, 0.0, 22.805], [5.762, 0.0, 24.163], [5.762, 1.92, 25.521], [3.841, 1.92, 26.879], [3.841, 0.0, 28.237], [5.762, 0.0, 29.595], [5.762, 1.92, 30.953], [3.841, 1.92, 32.311], [3.841, 3.841, 17.373], [5.762, 3.841, 18.731], [5.762, 5.762, 20.089], [3.841, 5.762, 21.447], [3.841, 3.841, 22.805], [5.762, 3.841, 24.163], [5.762, 5.762, 25.521], [3.841, 5.762, 26.879], [3.841, 3.841, 28.237], [5.762, 3.841, 29.595], [5.762, 5.762, 30.953], [3.841, 5.762, 32.311]]}, "superlattice_after_relaxing": {"cell_A": [[7.682, 0.0, 0.0], [0.0, 7.682, 0.0], [0.0, 0.0, 32.99]], "symbols": ["Si", "Si", "Si", "Si", "Si", "Si", "Ge", "Ge", "Si", "Si", "Si", "Ge", "Si", "Si", "Ge", "Si", "Ge", "Si", "Si", "Si", "Sn", "Ge", "Ge", "Si", "Si", "Si", "Si", "Si", "Si", "Si", "Si", "Si", "Si", "Si", "Si", "Si", "Si", "Si", "Si", "Ge", "Ge", "Si", "Si", "Si", "Si", "Si", "Si", "Si", "Si", "Si", "Si", "Si", "Si", "Si", "Si", "Si", "Si", "Si", "Si", "Si", "Si", "Si", "Si", "Si", "Si", "Si", "Si", "Si", "Si", "Si", "Si", "Si", "Si", "Si", "Si", "Si", "Si", "Si", "Si", "Si", "Si", "Si", "Si", "Si", "Si", "Si", "Si", "Si", "Si", "Si", "Si", "Si", "Si", "Si", "Si", "Si"], "positions_A": [[7.685, 7.685, 0.725], [1.901, 7.691, 2.117], [1.895, 1.953, 3.457], [-0.0, 1.932, 4.875], [0.02, 0.021, 6.26], [1.816, 7.681, 7.721], [1.922, 1.953, 9.056], [0.003, 1.957, 10.537], [0.001, 3.837, 0.658], [1.891, 3.832, 2.038], [1.915, 5.729, 3.415], [0.006, 5.756, 4.861], [7.678, 3.825, 6.267], [1.922, 3.845, 7.602], [1.892, 5.731, 9.075], [7.659, 5.724, 10.511], [3.842, 7.69, 0.72], [5.785, 7.689, 2.113], [5.793, 1.949, 3.452], [3.847, 2.044, 4.755], [3.824, 7.67, 6.211], [5.867, 7.652, 7.745], [5.755, 1.977, 9.081], [3.833, 1.952, 10.465], [3.844, 3.833, 0.711], [5.795, 3.835, 2.043], [5.773, 5.735, 3.421], [3.841, 5.638, 4.728], [3.846, 3.853, 6.228], [5.76, 3.869, 7.626], [5.784, 5.706, 9.099], [3.858, 5.73, 10.443], [7.676, 7.651, 11.868], [1.904, 7.674, 13.235], [1.92, 1.916, 14.599], [0.0, 1.923, 15.97], [0.001, 3.873, 11.934], [1.94, 3.848, 13.249], [1.95, 5.765, 14.601], [-0.002, 5.758, 15.976], [3.843, 7.68, 11.832], [5.774, 7.68, 13.244], [5.759, 1.919, 14.607], [3.838, 1.914, 15.969], [3.837, 3.843, 11.847], [5.739, 3.842, 13.245], [5.729, 5.763, 14.598], [3.841, 5.768, 15.986], [-0.001, 0.026, 17.355], [1.921, 0.006, 18.71], [1.925, 1.921, 20.077], [-0.0, 1.921, 21.431], [-0.0, -0.001, 22.791], [1.92, -0.002, 24.154], [1.921, 1.92, 25.514], [0.001, 1.919, 26.877], [0.001, -0.001, 28.242], [1.927, -0.002, 29.598], [1.921, 1.918, 30.958], [0.001, 1.905, 32.319], [-0.0, 3.814, 17.36], [1.925, 3.835, 18.708], [1.92, 5.761, 20.064], [-0.001, 5.761, 21.427], [0.0, 3.842, 22.791], [1.919, 3.842, 24.154], [1.92, 5.761, 25.516], [0.001, 5.763, 26.877], [0.001, 3.842, 28.234], [1.916, 3.842, 29.6], [1.923, 5.763, 30.964], [0.002, 5.776, 32.325], [3.84, 0.005, 17.346], [5.759, 0.007, 18.71], [5.756, 1.921, 20.077], [3.841, 1.92, 21.441], [3.841, -0.003, 22.794], [5.762, -0.002, 24.154], [5.762, 1.92, 25.515], [3.842, 1.923, 26.876], [3.842, -0.001, 28.232], [5.757, -0.002, 29.597], [5.764, 1.918, 30.957], [3.843, 1.943, 32.311], [3.839, 3.836, 17.335], [5.755, 3.834, 18.707], [5.761, 5.761, 20.063], [3.841, 5.761, 21.427], [3.841, 3.844, 22.794], [5.763, 3.842, 24.154], [5.763, 5.761, 25.516], [3.842, 5.759, 26.876], [3.842, 3.841, 28.243], [5.768, 3.842, 29.601], [5.762, 5.764, 30.964], [3.842, 5.739, 32.325]]}, "run_times": ["r²SCAN+rVV10 relaxation of a strained layer in VASP, 2 runs (4 to 32 atoms): 43 to 1,175 s each on 16 vCPUs (AMD EPYC, Intel Xeon).", "r²SCAN and HSE06 levels of a strained layer in VASP, 2 runs (4 to 32 atoms): 32 to 1,058 s each on 16 vCPUs (AMD EPYC, Intel Xeon).", "r²SCAN levels of a strained layer, without and with spin–orbit coupling, in VASP, 2 runs (4 to 32 atoms): 29 to 468 s each on 16 vCPUs (AMD EPYC, Intel Xeon).", "r²SCAN relaxation of the superlattice in VASP (96 atoms): 388 s on 60 vCPUs (Intel Xeon)."]}